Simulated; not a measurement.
{"formula": "LaAuTe2", "space_group": "Pbcm", "property": "electric field gradients and quadrupole couplings", "method": {"name": "r²SCAN+rVV10", "program": "dft", "known_error": "These runs use's own PAW data, which differ from the ground state's."}, "notes": ["The gradients are for atoms at rest. Vzz is the tensor's principal value of largest size. A coupling is the size of eQVzz/h, for the isotope's tabulated quadrupole moment Q (Stone, IAEA, INDC(NDS)-0833, 2021). A site's number counts its element's sites in the structure's order.", "Spin–orbit coupling is left out, which can move the gradients at and beside Au and Te. In our tests it moved some heavy elements' by next to nothing, and Bi's in Bi₂Se₃ by over half.", "The remaining notes are on the crystal's structure and ground state.", "Without spin–orbit coupling, a narrow gap in r²SCAN+rVV10 of a compound of Sb, Te, Hg or Tl can be too wide as well as too narrow.", "With spin–orbit coupling a gap in r²SCAN+rVV10 is usually too narrow, so it needn't be nearer the real one than the gap without."], "caution": "Some of these results are doubtful; see the notes after them.", "values": {"sites": {"La": {"Vzz_1e21_V_per_m2": -4.68, "asymmetry": 0.37, "isotope": "139La", "quadrupole_coupling_size_MHz": 23.3, "highest_NQR_line_MHz": 4.93}, "Au": {"Vzz_1e21_V_per_m2": 37.6, "asymmetry": 0.36, "Vzz_axis": "at 88° to its shortest bond (to Te)", "isotope": "197Au", "quadrupole_coupling_size_MHz": 497, "highest_NQR_line_MHz": 254}, "Te1": {"Vzz_1e21_V_per_m2": 12.8, "asymmetry": 0.17}, "Te2": {"Vzz_1e21_V_per_m2": 29.7, "asymmetry": 0.99}}}, "structure": {"cell": {"a": 6.837, "b": 8.085, "c": 8.445}, "sites": [["La", "4d", 0.1765, 0.0449, 0.25], ["Au", "4c", 0.4927, 0.25, 0], ["Te", "4c", 0.9083, 0.25, 0], ["Te", "4d", 0.3655, 0.4229, 0.25]], "relaxed_in": "r²SCAN+rVV10", "starting_structure": "a calculated one from the Open Quantum Materials Database"}, "ground_state": {"method": "r²SCAN+rVV10", "program": "dft", "energy_above_hull_meV_per_atom": 25, "magnetic_order": "none"}, "notes_on_the_results": {"notes": ["By Löwdin's projections in the DFT code, Au's d orbitals hold 9.72 electrons, and dxy + dx²−y² − (dxz + dyz)/2 − dz² is −0.04, with z along the axis of Vzz. These counts move charge from anions to cations, so they compare only between sites with like neighbours, and to about 0.03 electron. A positive imbalance makes Vzz more positive, but uneven p orbitals, which aren't counted, often outweigh it.", "The gradient at Au is less sure than the known error says. Those of linear gold(I) were 11 to 38% too small, and those of square-planar gold(III) up to 1.9 mm/s off, most of all where the measured one is near zero.", "Where the asymmetry is near 1, Vzz's sign and axis say little."]}, "run_times": {"this_property": ["r²SCAN+rVV10 single point with electric field gradients (16 atoms, 96 k-points): 75 s on 4 vCPUs (Intel Xeon).", "r²SCAN+rVV10 single point (16 atoms, 96 k-points): 27 s on 16 vCPUs (AMD EPYC).", "Together these used 12 vCPU-minutes."]}}